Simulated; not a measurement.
{"formula": "BaYFe4O7", "space_group": "P2_1", "property": "electric field gradients and quadrupole couplings", "method": {"name": "r²SCAN+U (U = 2.5 eV on Fe)", "program": "dft", "known_error": "In our tests on 74 crystals, none a known magnet or with a U, 83 quadrupole couplings lay typically 10% from the measured ones, but small ones can be far off, and in four salts with nearly degenerate d orbitals Fe's Mössbauer splittings were mostly 1.6 to 3 times too large."}, "notes": ["The gradients are for atoms at rest. Vzz is the tensor's principal value of largest size. A coupling is the size of eQVzz/h, for the isotope's tabulated quadrupole moment Q (Stone, IAEA, INDC(NDS)-0833, 2021). A site's number counts its element's sites in the structure's order.", "The gradients are those of the magnetic state, whose order, uneven filling of the orbitals or slight distortion can give a site a gradient or an asymmetry that the structure's symmetry forbids. Where it makes a site's atoms differ, the largest is given. An NQR line leaves out the hyperfine field of that order, which would split it.", "The remaining notes are on the crystal's structure and ground state.", "In our tests on oxides, the gap in r²SCAN with a U missed measured ones by 0.5 eV on average, and was about as often too wide as too narrow.", "r²SCAN+U can choose the wrong magnetic order, or give one to a crystal that really has none.", "With a U, an order of the d orbitals can distort a crystal far more than it really does."], "caution": "Some of these results are doubtful; see the notes after them.", "values": {"sites": {"Ba": {"Vzz_1e21_V_per_m2": -8.2, "asymmetry": 0.35, "isotope": "137Ba", "quadrupole_coupling_size_MHz": 46.8, "highest_NQR_line_MHz": 23.9}, "Y": {"Vzz_1e21_V_per_m2": 2.61, "asymmetry": 0.51}, "Fe1": {"Vzz_1e21_V_per_m2": 2.02, "asymmetry": 0.88}, "Fe2": {"Vzz_1e21_V_per_m2": -13.4, "asymmetry": 0.41}, "Fe3": {"Vzz_1e21_V_per_m2": 13.5, "asymmetry": 0.39}, "Fe4": {"Vzz_1e21_V_per_m2": 13.1, "asymmetry": 0.95}, "O1": {"Vzz_1e21_V_per_m2": 2.38, "asymmetry": 0.88, "Vzz_axis": "at 30° to its shortest bond (to Fe)", "isotope": "17O", "quadrupole_coupling_size_MHz": 1.47, "highest_NQR_line_MHz": 0.397}, "O2": {"Vzz_1e21_V_per_m2": 2.14, "asymmetry": 0.86, "Vzz_axis": "at 26° to its shortest bond (to Fe)", "isotope": "17O", "quadrupole_coupling_size_MHz": 1.33, "highest_NQR_line_MHz": 0.359}, "O3": {"Vzz_1e21_V_per_m2": -2.1, "asymmetry": 0.98, "isotope": "17O", "quadrupole_coupling_size_MHz": 1.3, "highest_NQR_line_MHz": 0.346}, "O4": {"Vzz_1e21_V_per_m2": 1.55, "asymmetry": 0.24, "Vzz_axis": "towards a neighbouring Fe", "isotope": "17O", "quadrupole_coupling_size_MHz": 0.961, "highest_NQR_line_MHz": 0.285}, "O5": {"Vzz_1e21_V_per_m2": 2.33, "asymmetry": 0.81, "Vzz_axis": "at 27° to its shortest bond (to Fe)", "isotope": "17O", "quadrupole_coupling_size_MHz": 1.44, "highest_NQR_line_MHz": 0.394}, "O6": {"Vzz_1e21_V_per_m2": -2.67, "asymmetry": 0.38, "Vzz_axis": "at 88° to its shortest bond (to Fe)", "isotope": "17O", "quadrupole_coupling_size_MHz": 1.66, "highest_NQR_line_MHz": 0.483}, "O7": {"Vzz_1e21_V_per_m2": -2.42, "asymmetry": 0.72, "Vzz_axis": "at 78° to its shortest bond (to Fe)", "isotope": "17O", "quadrupole_coupling_size_MHz": 1.5, "highest_NQR_line_MHz": 0.415}}}, "structure": {"cell": {"a": 6.266, "b": 9.175, "c": 6.293, "beta": 91}, "sites": [["Ba", "2a", 0.231, 0, 0.2657], ["Y", "2a", 0.2461, 0.2522, 0.7521], ["Fe", "2a", 0.0088, 0.8739, 0.768], ["Fe", "2a", 0.2433, 0.6263, 0.4941], ["Fe", "2a", 0.2835, 0.63, 0.9729], ["Fe", "2a", 0.4971, 0.87, 0.7302], ["O", "2a", 0.029, 0.2422, 0.4579], ["O", "2a", 0.0482, 0.7785, 0.0344], ["O", "2a", 0.219, 0.4961, 0.74], ["O", "2a", 0.2377, 0.495, 0.2322], ["O", "2a", 0.2441, 1, 0.7195], ["O", "2a", 0.4381, 0.2194, 0.0564], ["O", "2a", 0.4573, 0.776, 0.4374]], "relaxed_in": "r²SCAN+U (U = 2.5 eV on Fe)", "starting_structure": "a calculated one from the Materials Project"}, "ground_state": {"method": "r²SCAN+U", "program": "dft", "energy_above_hull_meV_per_atom": 39, "magnetic_order": "ferrimagnetic"}, "notes_on_the_results": {"notes": ["By Löwdin's projections, O1's p orbital along the axis of Vzz holds 1.69 electrons, and the two across it 1.73 each on average; O6's p orbital along the axis of Vzz holds 1.75 electrons, and the two across it 1.71 each on average; O7's p orbital along the axis of Vzz holds 1.74 electrons, and the two across it 1.71 each on average. These counts move charge from anions to cations, so they compare only between sites with like neighbours, and to about 0.03 electron. In our tests an imbalance of under 0.2 electron followed the gradient poorly.", "Where the asymmetry is near 1, Vzz's sign and axis say little.", "The remaining notes are on the crystal's structure and ground state.", "The crystal's relaxation began in space group F-43m with 13 atoms in the primitive cell, and didn't keep that symmetry.", "The lowest calculated mixture of competing phases rests on the fitted energy of Fe, with which that metal's compounds are usually off by 0.1 eV for each of its atoms, and seldom by over 0.3. Alloys and other metal-rich compounds of Fe are left out in r²SCAN+U, and one of them might lower the mixture.", "The electrons with a U may settle in several states, and this is the lowest that a search found in this cell."]}, "run_times": {"this_property": ["r²SCAN+U single point with electric field gradients (26 atoms, 96 k-points, spin-polarised): 2.2 min on 16 vCPUs (AMD EPYC).", "r²SCAN+U single point (26 atoms, 96 k-points, spin-polarised): 2.0 min on 16 vCPUs (AMD EPYC).", "Together these used 66 vCPU-minutes."]}}